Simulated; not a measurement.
{"formula": "Hf3Pt4Zn2", "space_group": "C2/m", "property": "optical response and colour of a metal", "method": {"name": "r²SCAN", "program": "dft", "known_error": "In our tests on 21 metals, its reflectance near 633 nm missed the measured one by 4 percentage points in the median, but by 19 to 28 in copper, TiN and AuAl₂, and in an earlier test by 38 in VN."}, "notes": ["The spectrum is that of independent particles, without local fields or spin–orbit coupling. The free electrons' damping isn't calculated, but taken as 0.1 eV. The transitions between bands are smeared by 0.1 eV, and their lifetimes, which would smooth peaks and dips, are left out.", "A reflectance is a flat surface's at normal incidence, and the colour is that of its mirror reflection in daylight. They and ε are means over polarisations. The film is free-standing and has that mean ε, and the sunlight is AM1.5G. The sphere is far smaller than the wavelength, and a value for a range is a mean over photon energy.", "The lowest plasmon is taken as the first energy at which ε₁ rises through zero with an ε₂ under 2, or under 5 if that zero is sharp. The strongest peak of energy loss can lie far higher. Over 8 eV ε₁ often grazes zero, so the plasmon can be many eV wide, and another zero could have counted. Its energy hasn't been tested against measurement."], "values": {"unscreened_plasma_energy_of_free_electrons_eV": 3.28, "least_unscreened_plasma_energy_over_polarisations_eV": 2.81, "polarisation_of_plasmon_and_onset": "in the direction in which the crystal conducts best", "lowest_plasmon_eV": 13.53, "interband_onset_eV": null, "reflectance_percent": {"450 nm": 42, "550 nm": 47, "633 nm": 53, "650 nm": 54}, "permittivity_at_633_nm": {"ε1": -1.5, "ε2": 16}, "interband_ε2": {"0.5 eV": 67, "0.75 eV": 47, "1 eV": 37, "1.25 eV": 31, "1.5 eV": 25, "2 eV": 15, "3 eV": 11, "5 eV": 13}, "plasmonic_quality_−ε1/ε2_at_633_nm": 0.09, "colour_CIELAB": {"L*": 75, "a*": 3, "b*": 6, "C*": 7}, "sunlight_absorbed_by_an_opaque_piece_percent": 45, "daylight_through_a_10_nm_film_percent": 31, "width_of_hyperbolic_range_eV": 0.0, "absorption_of_a_small_sphere_in_water_um2_per_um3": {"400 to 700 nm": 17, "700 to 1350 nm": 5.2}, "mean_interband_ε2_from_800_to_2500_nm": 39}, "structure": {"cell": {"a": 8.109, "b": 4.664, "c": 8.42, "beta": 102.08}, "sites": [["Hf", "2a", 0, 0, 0], ["Hf", "4i", 0.3692, 0, 0.2551], ["Pt", "4i", 0.0452, 0, 0.3303], ["Pt", "4i", 0.3124, 0, 0.9241], ["Zn", "4i", 0.2707, 0, 0.5945]], "relaxed_in": "r²SCAN", "starting_structure": "a calculated one from the Alexandria database"}, "ground_state": {"method": "r²SCAN", "program": "dft", "energy_above_hull_meV_per_atom": 87, "magnetic_order": "none"}, "notes_on_the_results": {"notes": ["The free electrons' plasma energy is 3.28 eV (3.8 nearly perpendicular to the bc plane, 3.2 along b and 2.8 at 4° from c). The plasmon is given for light polarised in the direction in which the crystal conducts best. That polarisation's ε₁ first rises through zero at 2.30 eV, but with an ε₂ of 10 that is too damped to count as a plasmon. The lowest zero that is sharp, or has little loss, is the plasmon at 13.53 eV.", "Up to 8 eV, the mean ε₂ of the transitions between bands has a local peak of 14 at 4.7 eV. For light polarised in the direction in which the crystal conducts best, the ε₂ of the transitions between bands is already over 1 at 0.3 eV, the lowest energy that is looked at, so no onset is given. A clear window, in which it stays under 1 just above the plasmon, is looked for only where the plasmon lies under 5 eV.", "At 633 nm, by axis, ε is −3.7 + 15i at 25° from a, −3.7 + 15i along b and 2.9 + 18i at 13° from c. Depending on the polarisation, the reflectance runs from 50 to 54%, a contrast of 4 points.", "The absorption of a small sphere of it in water has no strong, clear peak between 0.5 and 5 eV, but rises to 37 μm² per μm³ by 5 eV. The sphere's plasmon needs ε₁ near −3.5 and a small ε₂.", "From 0.69 eV to 2.30 eV, ε₁ is negative for one polarisation and positive for another, and that is the widest of several such stretches. But to count as hyperbolic it has to be larger in size than ε₂ in both, and no such range is 0.05 eV wide. Within that stretch it comes nearest at 1.68 eV, where ε is −8.3 + 23i along b and 4.3 + 21i at 4° from c."]}, "run_times": {"this_property": ["r²SCAN single point with independent-particle optics (9 atoms, 400 k-points, 200-point k-mesh for the optics, 170 bands, k·p interpolation between the k-points): 5.4 min on 4 vCPUs (Intel Xeon)."]}}